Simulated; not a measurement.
{"formula": "SrPb2Br6·5H2O", "space_group": "C2/c", "property": "spin–orbit splittings at the band edges", "method": {"name": "r²SCAN with spin–orbit coupling", "program": "dft", "known_error": "In our tests on 11 semiconductors with no atom heavier than tellurium, r²SCAN's split-off energies were typically 5% under the measured ones (in Carrier and Wei, arXiv:cond-mat/0403409), while its gaps are usually too narrow, and its spin splittings have had only one test against measurement (Sakano et al., arXiv:1205.3005)."}, "notes": ["The bands, and so the gap, were made self-consistent with spin–orbit coupling, with no atom moved.", "The crystal has an inversion, which with time reversal keeps every level twofold, so no band's spins are split.", "Coordinates of k are in the reciprocal axes of the conventional cell.", "The remaining notes are on the crystal's structure and ground state.", "The gap in r²SCAN is typically 20 to 30% too narrow, by our tests.", "With spin–orbit coupling a gap in r²SCAN is usually too narrow, so it needn't be nearer the real one than the gap without."], "structure": {"cell": {"a": 15.309, "b": 12.35, "c": 9.315, "beta": 114.67}, "sites": [["Sr", "4e", 0, 0.0128, 0.25], ["Pb", "8f", 0.1425, 0.4127, 0.9718], ["O", "4e", 0, 0.2169, 0.25], ["O", "8f", 0.0705, 0.0891, 0.5597], ["O", "8f", 0.1743, 0.076, 0.3112], ["H", "8f", 0.0548, 0.2644, 0.2731], ["H", "8f", 0.0524, 0.1652, 0.5491], ["H", "8f", 0.1405, 0.0915, 0.6128], ["H", "8f", 0.1796, 0.1123, 0.2222], ["H", "8f", 0.2095, 0.1215, 0.402], ["Br", "8f", 0.0668, 0.3712, 0.6077], ["Br", "8f", 0.1469, 0.1657, 0.9664], ["Br", "8f", 0.1935, 0.3688, 0.3166]], "relaxed_in": "r²SCAN", "starting_structure": "a calculated one from the Materials Project"}, "values": {"r²SCAN_gap_without_the_coupling_eV": 4.03, "r²SCAN_gap_with_the_coupling_eV": 3.24, "valence_top_at": "near k = (0.88, 0, −0.4)", "conduction_bottom_at": "near k = (0, 0.17, 0)", "valence_spin_splitting_meV": 0, "valence_spin_splitting_coefficient_α_eV_Å": 0, "conduction_spin_splitting_meV": 0, "conduction_spin_splitting_coefficient_α_eV_Å": 0}, "ground_state": {"method": "r²SCAN", "program": "dft", "energy_above_hull_meV_per_atom": 0, "magnetic_order": "none"}, "notes_on_the_results": {"notes": ["Without the coupling, neither edge is a threefold level that lies clear of the other bands, so no split-off energy is given."]}, "run_times": {"this_property": ["r²SCAN+SOC single point with band energies (48 atoms, 12 k-points, with a search for the band edges over many further k-points): 44 s on 16 vCPUs (AMD EPYC)."]}}